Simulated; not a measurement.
{"series": "Hyperfine couplings: oxygen vacancies in amorphous In–Ga–Zn oxides with In:Ga = 1:3", "what_changes": "Zn's share of the cations, and the rate of cooling where the members' names differ in it", "about": "These values are gathered from the members' own records, and the series may have further members that aren't given here. A pair of members is compared in the methods that have both. The methods disagree on it if two put it in opposite orders, each by more than any stated margin, and it's otherwise too close to tell if one is within that margin. Signs are counted likewise. A percentage is null where the mean size is within the margin. Agreement between methods doesn't show that they're right.", "quantities": [{"quantity": "the mean over a film of the standard deviation of the whole ESR pattern at charge +1, in mT", "methods_and_checks": ["Plane-wave PAW DFT in VASP 6.6.1, with the potentials In_d, Ga_d_GW, Zn, O and H, at 450 eV, in a periodic amorphous cell of about 72 metal atoms, made self-consistent at the one k-point (¼, ¼, ¼). Each run begins with a rough one in PBEsol, which in a charged cell gives a BRMIX warning, as it starts from neutral atoms. Every run is a single point at a structure that r²SCAN relaxed in our DFT code, in a cell that a learned potential had quenched. A defect's structure is a minimum from a search about one site. It needn't be the lowest there, nor its charge the stable one. The cell has one defect for about 100 O, and a uniform background cancels any charge. Its O are matched to the perfect film's by the least movement, which also names any vacant site, and a distance from the defect is from the nearest of that site and its H. r²SCAN and LAK are meta-GGAs, and HSE06 is a screened hybrid. A hyperfine coupling, as ESR or ENDOR sees it, is between the cell's one unpaired electron and a nucleus, with the atoms at rest, scalar relativity and no spin–orbit coupling. It has an isotropic (Fermi contact) part and a dipolar one, and its principal values include both. The core's polarisation is included for O, and left out for the metals. The nuclear g-factors are 5.586 for ¹H, −0.758 for ¹⁷O, 1.231 for ¹¹⁵In, 1.344 for ⁶⁹Ga and 0.350 for ⁶⁷Zn, from PySCF's table. An atom's spin is that within its own sphere, so the atoms' spins add up to less than one, and H's small sphere holds only about 37% of a neutral H atom's. The spread is the share of the atoms over which the spin lies, by the participation ratio of their spins' sizes. The pattern's standard deviation is that in field of all the ESR lines together, resolved splittings included, from the couplings of all the cell's In, Ga and H, taken as those isotopes, over all directions, at a g of 2 and in a much greater field. It isn't one line's width, and where one nucleus gives most of it, ESR may see separate lines. In, Ga and Zn count as bonded to O within 2.65, 2.35 and 2.5 Å, and to H within 2.45, 2.2 and 2.25, and H to O within 1.3. Such a form is almost never the stable one, and many sites have none. Of about 2,100, 99% lay over the mean of the two neighbouring charges in HSE06, and a neutral H atom by 1.7 to 3.2 eV. In eight small radicals in r²SCAN, each element's largest principal values were on average within 3% of those of PySCF with all electrons. In another, whose spin lies in a p orbital of O, r²SCAN's isotropic part there was 50% too large, and HSE06's 4%. At a Zn with spin in its d shell, the core's term that is left out can exceed the isotropic coupling. In six defects' cells in r²SCAN, four k-points moved the largest isotropic coupling by at most 3%, though in three the gap closed, so a larger cell, which wasn't tried, might not hold the electron so. LAK's and HSE06's values are at r²SCAN's structure, and would differ at their own. No second code has repeated a film. Against the largest principal values at ten nuclei, of interstitial Zn in ZnSe, H in CaF₂, muonium in MgO and the radicals ZnH, GaO and InO, HSE06's median miss was 5%, with eight within 30%, which passes our bars of 15% and three quarters. r²SCAN's was 5%, and LAK's 6%. But the only Ga and In among them, in GaO and InO, were 46 and 68% too small in HSE06, 30 and 44% in r²SCAN, and 10 and 12% in LAK. We found no measured coupling of a vacancy, or in a film. Sites with no such form, which can be most of them, give no value. Two sites that lead to one form count once, and a quantity is over those that have it in all its methods. The methods share their atoms, so they can agree on a difference that is only the sample's scatter."], "members": [{"member": "In:Ga:Zn = 1:3:2, cooled at 10 K/ps", "note": "Over 36 values, with a standard error of about 23.2. In 8, the form lies over another that a wider search found at its site. In 3, the form is shallow in r²SCAN, and may ionise in a larger cell.", "r²SCAN": 147.0, "LAK": 146.7, "HSE06": 154.9}, {"member": "In:Ga:Zn = 1:3:6, cooled at 10 K/ps", "note": "Over 37 values, with a standard error of about 20.7. In 8, the form is shallow in r²SCAN, and may ionise in a larger cell. In 9, the form lies over another that a wider search found at its site.", "r²SCAN": 86.4, "LAK": 88.0, "HSE06": 91.4}], "agreement": {"margin": 32.7, "all methods": {"on_each_member's_sign": {"agree": 2, "disagree": 0}, "on_each_pair's_order": {"agree": 1, "disagree": 0}}, "LAK against r²SCAN": {"on_each_member's_sign": {"agree": 2, "disagree": 0}, "on_each_pair's_order": {"agree": 1, "disagree": 0}, "mean_difference": 0.65, "mean_absolute_difference_as_percent_of_the_mean_size": 0.8, "mean_absolute_difference_in_changes_between_members_as_percent_of_their_mean_size": 3.1}, "HSE06 against r²SCAN": {"on_each_member's_sign": {"agree": 2, "disagree": 0}, "on_each_pair's_order": {"agree": 1, "disagree": 0}, "mean_difference": 6.45, "mean_absolute_difference_as_percent_of_the_mean_size": 5.5, "mean_absolute_difference_in_changes_between_members_as_percent_of_their_mean_size": 4.8}}}, {"quantity": "the mean over a film of ⁶⁹Ga's isotropic coupling at the metal with the most spin at charge +1, in MHz", "methods_and_checks": ["Plane-wave PAW DFT in VASP 6.6.1, with the potentials In_d, Ga_d_GW, Zn, O and H, at 450 eV, in a periodic amorphous cell of about 72 metal atoms, made self-consistent at the one k-point (¼, ¼, ¼). Each run begins with a rough one in PBEsol, which in a charged cell gives a BRMIX warning, as it starts from neutral atoms. Every run is a single point at a structure that r²SCAN relaxed in our DFT code, in a cell that a learned potential had quenched. A defect's structure is a minimum from a search about one site. It needn't be the lowest there, nor its charge the stable one. The cell has one defect for about 100 O, and a uniform background cancels any charge. Its O are matched to the perfect film's by the least movement, which also names any vacant site, and a distance from the defect is from the nearest of that site and its H. r²SCAN and LAK are meta-GGAs, and HSE06 is a screened hybrid. A hyperfine coupling, as ESR or ENDOR sees it, is between the cell's one unpaired electron and a nucleus, with the atoms at rest, scalar relativity and no spin–orbit coupling. It has an isotropic (Fermi contact) part and a dipolar one, and its principal values include both. The core's polarisation is included for O, and left out for the metals. The nuclear g-factors are 5.586 for ¹H, −0.758 for ¹⁷O, 1.231 for ¹¹⁵In, 1.344 for ⁶⁹Ga and 0.350 for ⁶⁷Zn, from PySCF's table. An atom's spin is that within its own sphere, so the atoms' spins add up to less than one, and H's small sphere holds only about 37% of a neutral H atom's. The spread is the share of the atoms over which the spin lies, by the participation ratio of their spins' sizes. The pattern's standard deviation is that in field of all the ESR lines together, resolved splittings included, from the couplings of all the cell's In, Ga and H, taken as those isotopes, over all directions, at a g of 2 and in a much greater field. It isn't one line's width, and where one nucleus gives most of it, ESR may see separate lines. In, Ga and Zn count as bonded to O within 2.65, 2.35 and 2.5 Å, and to H within 2.45, 2.2 and 2.25, and H to O within 1.3. Such a form is almost never the stable one, and many sites have none. Of about 2,100, 99% lay over the mean of the two neighbouring charges in HSE06, and a neutral H atom by 1.7 to 3.2 eV. In eight small radicals in r²SCAN, each element's largest principal values were on average within 3% of those of PySCF with all electrons. In another, whose spin lies in a p orbital of O, r²SCAN's isotropic part there was 50% too large, and HSE06's 4%. At a Zn with spin in its d shell, the core's term that is left out can exceed the isotropic coupling. In six defects' cells in r²SCAN, four k-points moved the largest isotropic coupling by at most 3%, though in three the gap closed, so a larger cell, which wasn't tried, might not hold the electron so. LAK's and HSE06's values are at r²SCAN's structure, and would differ at their own. No second code has repeated a film. Against the largest principal values at ten nuclei, of interstitial Zn in ZnSe, H in CaF₂, muonium in MgO and the radicals ZnH, GaO and InO, HSE06's median miss was 5%, with eight within 30%, which passes our bars of 15% and three quarters. r²SCAN's was 5%, and LAK's 6%. But the only Ga and In among them, in GaO and InO, were 46 and 68% too small in HSE06, 30 and 44% in r²SCAN, and 10 and 12% in LAK. We found no measured coupling of a vacancy, or in a film. Sites with no such form, which can be most of them, give no value. Two sites that lead to one form count once, and a quantity is over those that have it in all its methods. The methods share their atoms, so they can agree on a difference that is only the sample's scatter."], "members": [{"member": "In:Ga:Zn = 1:3:2, cooled at 10 K/ps", "note": "Over 26 values, with a standard error of about 142. In 1, the form is shallow in r²SCAN, and may ionise in a larger cell. In 6, the form lies over another that a wider search found at its site.", "r²SCAN": 1646.0, "LAK": 1693.0, "HSE06": 1685.0}, {"member": "In:Ga:Zn = 1:3:6, cooled at 10 K/ps", "note": "Over 24 values, with a standard error of about 167. In 2, the form is shallow in r²SCAN, and may ionise in a larger cell. In 9, the form lies over another that a wider search found at its site.", "r²SCAN": 1669.0, "LAK": 1735.0, "HSE06": 1734.0}], "agreement": {"margin": 236.0, "all methods": {"on_each_member's_sign": {"agree": 2, "disagree": 0}, "on_each_pair's_order": {"agree": 0, "disagree": 0, "too_close_to_tell": 1}}, "LAK against r²SCAN": {"on_each_member's_sign": {"agree": 2, "disagree": 0}, "on_each_pair's_order": {"agree": 0, "disagree": 0, "too_close_to_tell": 1}, "mean_difference": 56.5, "mean_absolute_difference_as_percent_of_the_mean_size": 3.4, "mean_absolute_difference_in_changes_between_members_as_percent_of_their_mean_size": null}, "HSE06 against r²SCAN": {"on_each_member's_sign": {"agree": 2, "disagree": 0}, "on_each_pair's_order": {"agree": 0, "disagree": 0, "too_close_to_tell": 1}, "mean_difference": 52.0, "mean_absolute_difference_as_percent_of_the_mean_size": 3.1, "mean_absolute_difference_in_changes_between_members_as_percent_of_their_mean_size": null}}}]}